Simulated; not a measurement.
{"formula": "HfZr2NiPd3As4", "space_group": "Pm", "property": "plasma frequency and Fermi velocity", "method": {"name": "r²SCAN", "program": "The DFT code and BoltzTraP2 26.3.1", "known_error": "In our tests on 28 metals, its plasma frequencies missed the measured ones by 13% in the median and were mostly too high, most of all in the magnets Fe and FeSn, at 1.7 and 2.6 times the measured."}, "notes": ["BoltzTraP2 interpolated the bands from 2126 irreducible k-points. The sums over the Fermi surface are at 300 K, without spin–orbit coupling. The plasma frequency is Drude's, unscreened. All electrons are taken to have one mean free path λ, which isn't calculated. Correlations that make electrons heavier are left out."], "caution": "Some of these results are doubtful; see the notes after them.", "structure": {"cell": {"a": 6.619, "b": 3.891, "c": 7.517, "beta": 90.29}, "sites": [["Hf", "1a", 0, 0, 0], ["Zr", "1b", 0.0711, 0.5, 0.6197], ["Zr", "1b", 0.5605, 0.5, 0.4807], ["Ni", "1b", 0.1557, 0.5, 0.2484], ["Pd", "1a", 0.3742, 0, 0.742], ["Pd", "1a", 0.9035, 0, 0.3659], ["Pd", "1b", 0.6701, 0.5, 0.8679], ["As", "1a", 0.2898, 0, 0.3986], ["As", "1a", 0.7805, 0, 0.6813], ["As", "1b", 0.2783, 0.5, 0.949], ["As", "1b", 0.7687, 0.5, 0.1822]], "relaxed_in": "r²SCAN", "starting_structure": "a calculated one from the Open Quantum Materials Database"}, "values": {"plasma_frequency_eV": 0.97, "rms_fermi_velocity_1e5_m_per_s": 2.26, "resistivity_times_mean_free_path_1e-16_ohm_m2": 127, "lowest_plasma_frequency_eV": 0.65, "highest_plasma_frequency_eV": 1.21, "resistivity_times_mean_free_path_along_best_axis_1e-16_ohm_m2": 77.5, "resistivity_times_mean_free_path_along_worst_axis_1e-16_ohm_m2": 252}, "ground_state": {"method": "r²SCAN", "program": "dft", "energy_above_hull_meV_per_atom": 17, "magnetic_order": "none"}, "notes_on_the_results": {"notes": ["The plasma frequency is 1.21 eV along b, 0.97 at 16° from [10−1] and 0.65 at 24° from [101], with a root mean square of 0.97. On their own k-mesh, these sums have 0.13 states per eV and atom at the Fermi level.", "The resistivity times λ is 77.5 × 10⁻¹⁶ Ω m² along b, 146 at 16° from [10−1] and 252 at 23° from [101], with a harmonic mean of 127.", "In this method it has few carriers, whose number rests on a slight overlap of the bands, so these figures are only rough."]}, "run_times": {"this_property": ["r²SCAN single point with band energies, 8 runs (11 atoms, 240 k-points): from 13 s (bands at 110 k-points) to 2.0 min (bands at 1,063 k-points) on 16 vCPUs, summing to 11 min.", "BoltzTraP2, band interpolation and Boltzmann transport, 4 runs (11 atoms): from 2 s (3 bands, 110 irreducible k-points) to 15 s (4 bands, 2,126 irreducible k-points) on 4 vCPUs (Intel Xeon), summing to 23 s.", "Together these used 2.9 vCPU-hours."]}}